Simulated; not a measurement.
{"film": "densified amorphous SiO₂", "guest": "Mo", "charge": "+1", "method": "Plane-wave PAW DFT in our DFT code, at Γ, in fixed periodic cells with one added atom of the guest. Many starts were proposed by a learned potential, and r²SCAN found every structure here, with a cutoff of 330 eV, coarse grids and a held total spin. Energies are single points at those structures, with a free spin and the program's search for lower electronic states, in r²SCAN, r²SCAN+rVV10 and PBEsol at 570 eV, and in HSE06 and DD-PBE0 at 510 eV. (The cutoffs are smooth, and the program's warnings quote their upper ends, 10% higher.) Another method may prefer another site, spin or path than r²SCAN's. DD-PBE0 is PBE0 with 1/ε∞ of exact exchange, here 0.43. A full shell with a wide gap was tested for a magnetic state only in r²SCAN. There is no spin–orbit coupling, and no thermal or zero-point term. A cell's highest filled and lowest empty Kohn–Sham levels are given where they lie at the guest, shifted for its images, which can put them outside the gap.", "cells": "The film is modelled by 5 periodic cells, with no surface, which were chosen from 12 for a low energy and a wide gap. Each was built from chosen groups, with no dangling bond, by Wooten, Winer and Weaire's bond switching on our own rough springs, at a chosen 2.7 g/cm³, so its chemistry is assumed, and a deposited film has more defects. The learned potential PET-MAD-S 1.6 then relaxed each, with or without a brief anneal, and kept whichever of 40 or more local disturbances lowered it, and r²SCAN+rVV10 relaxed it to zero stress. This record uses 2 of them.", "check_against_measurements": "This film and charge haven't been checked. In the method's main check, which it missed, singly charged ions' barriers in SiO₂ and As₂Se₃ were about a quarter too low. Six looser comparisons were from 56% too low to 31% too high, and four disputed or doubtful measurements were missed by factors of 2 to 9.", "known_errors": "Cells' barriers scatter by a median 21% of their mean. A missed chain leaves a barrier too high, and a missed site too low. Searched twice as hard from another seed, 11 barriers under 2.8 eV moved by a mean of 7% (37% at worst). Higher ones are usually too high: 11 moved by a mean of 12% (39% at worst), mostly downwards. The RPA, at r²SCAN's structures, differed from 113 full shells' barriers by a mean of 4%, and VASP's r²SCAN from 14 barriers by 1%. In cells four times as large, 9 barriers at charge +1 moved by a mean of 1.4%, and 3 other saddles weren't found again. Real films have rarer and deeper traps, and other defects, than a few small cells do.", "film_alone": {"atoms_in_a_cell": {"Si": 40, "O": 80}, "density_g_per_cm3": 2.57, "r²SCAN_permittivity_at_Γ_as_a_median_of_three_cells": {"static": 4.32, "optical": 2.33}, "gap_at_Γ_eV": {"r²SCAN": 6.37, "r²SCAN+rVV10": 6.26, "PBEsol": 5.62, "HSE06": 7.54, "DD-PBE0": 10.23}}, "definitions": "A cell's barrier is the highest top on the lowest chain of hops found that takes the guest from its lowest site to a site at least 10 Å away, and counts from the lowest site. The search, in r²SCAN, pulled the guest from the low sites in many directions, ran elastic bands between some of them, converged the saddles that mattered, and relaxed to both sides of each. The other methods were run only at the first site and r²SCAN's one or two highest tops, so they can miss their own highest. It's that atom's own barrier, with no field and no other defect. The charge is the whole cell's, and the barrier has no correction for its images. The film's strain energy is that of its atoms as they stand, with the guest taken away, over the untouched film. Its lasting change compares the last site with the first, each emptied and relaxed. Two of the film's atoms count as bonded up to 0.33 Å over their covalent radii's sum, unless both are Si, Ge, B or P and they share two or more N, O or C neighbours. A bond is listed as broken or made only if their distance also changes by over 0.5 Å, and a metal's contacts with metals, Si or Ge aren't listed.", "this_charge's_mean_energy_over_the_stablest_at_mid-gap_eV": {"r²SCAN": 0.0, "HSE06": 0.0}, "mean_barrier_eV": {"r²SCAN": 1.34, "r²SCAN+rVV10": 1.34, "PBEsol": 1.25, "HSE06": 1.23, "DD-PBE0": 1.18}, "methods_spread_percent_of_r²SCAN's": 12, "methods_agree_on_the_cells'_order": true, "rates": {"about": "log₁₀ of the rate a second of such a move, from each method's mean barrier, with an assumed prefactor of 10¹³ a second, no field, and the film and the charge unchanged. An error of 0.2 eV is 1.5 powers of ten at 400 °C.", "100 °C": {"r²SCAN": -5.1, "r²SCAN+rVV10": -5.1, "PBEsol": -3.9, "HSE06": -3.6, "DD-PBE0": -2.9, "r²SCAN's_slowest_and_fastest_cells": [-10.2, 0.1]}, "400 °C": {"r²SCAN": 3.0, "r²SCAN+rVV10": 3.0, "PBEsol": 3.6, "HSE06": 3.8, "DD-PBE0": 4.2, "r²SCAN's_slowest_and_fastest_cells": [0.1, 5.8]}}, "by_cell": {"cell 1": {"search": "15 paths that a learned potential proposed, 284 pulls (12 of them drawing together atoms of the film that had lost a bond) and 16 bands met 135 sites and 38 converged saddles, in 9,544 force calls, of which the last 4,176 gained little or nothing.", "barrier_eV": {"r²SCAN": 1.72, "r²SCAN+rVV10": 1.73, "PBEsol": 1.68, "HSE06": 1.55, "DD-PBE0": 1.43}, "r²SCAN": {"lowest_site": {"film's_bonds_changed": {"broken": {"Si–O": 1}}, "neighbours_Å": "O 1.90, O 2.16, O 2.33, O 2.46, Si 2.48", "guest's_Bader_charge_e": 1.48, "cell's_moment_μB": 3.0, "guest's_Hirshfeld_moment_μB": 2.5, "highest_filled_level": {"over_the_film's_valence_edge_eV": 1.47, "share_on_the_guest": 0.67}, "lowest_empty_level": {"over_the_film's_valence_edge_eV": 3.49, "share_on_the_guest": 0.68}, "film's_strain_energy_eV": 5.94, "atoms_within_3.6_Å_of_the_guest_xyz": "O -0.19 0.19 -1.88; O 1.00 1.76 0.78; O -2.26 0.52 0.24; O -1.04 -0.52 2.17; Si 2.30 -0.92 0.16; O -1.01 2.73 -0.49; Si -2.59 -0.28 1.64; Si 0.50 3.12 -0.10; Si 0.95 -0.03 -3.02; O 2.83 -0.01 1.48; Si -2.47 2.13 -0.15; Si 2.44 1.53 1.67; O -1.17 -3.18 0.29; O 2.26 -2.48 0.58; O 1.15 -1.44 3.00"}, "highest_top": {"distance_from_the_lowest_site_Å": 8.1, "film's_bonds_changed_since_then": {"made": {"Si–O": 1}}, "neighbours_Å": "O 2.22, O 2.28, O 2.30, O 2.31, O 2.67", "guest's_Bader_charge_e": 0.96, "cell's_moment_μB": 5.0, "guest's_Hirshfeld_moment_μB": 4.08, "highest_filled_level": {"over_the_film's_valence_edge_eV": 4.26, "share_on_the_guest": 0.69}, "film's_strain_energy_eV": 0.8, "atoms_within_3.6_Å_of_the_guest_xyz": "O 1.01 1.97 -0.15; O -0.22 -1.70 1.51; O 1.41 -0.86 -1.61; O -1.69 0.42 1.51; O -1.22 -2.19 -0.92; Si -0.24 -2.77 0.25; Si -1.30 -0.92 2.42; Si 0.21 2.55 -1.50; O -1.40 2.43 -1.44; Si 2.35 -2.02 -0.83; O 0.87 1.60 -2.65; Si 1.85 0.30 -2.72; O 1.28 -3.07 -0.23; O 3.23 -1.31 0.31; Si 2.30 2.71 0.58"}, "hops": [{"top_eV": 1.48, "neighbours_at_the_top_Å": "O 2.12, O 2.24, O 2.26, O 2.58, O 2.69", "next_site_eV": 0.1, "neighbours_there_Å": "O 1.94, O 2.23, O 2.25, Si 2.52, O 2.71, O 2.79", "guest_moves_Å": 1.8, "film's_largest_move_Å": 2.0, "lesser_sites_passed": 2}, {"top_eV": 1.57, "neighbours_at_the_top_Å": "O 2.08, O 2.24, O 2.59, O 2.76", "next_site_eV": 1.25, "neighbours_there_Å": "O 2.24, O 2.28, O 2.29, O 2.35, Si 2.45", "guest_moves_Å": 4.0, "film's_largest_move_Å": 0.9, "lesser_sites_passed": 3}, {"top_eV": 1.27, "neighbours_at_the_top_Å": "O 2.23, O 2.27, O 2.28", "next_site_eV": 1.25, "neighbours_there_Å": "O 2.22, O 2.25, O 2.30, O 2.38, Si 2.55", "guest_moves_Å": 1.9, "film's_largest_move_Å": 0.3}, {"top_eV": 1.72, "neighbours_at_the_top_Å": "O 2.22, O 2.28, O 2.30, O 2.31, O 2.67", "next_site_eV": 1.06, "neighbours_there_Å": "O 1.94, O 2.26, O 2.26, O 2.42, Si 2.45, O 2.63", "guest_moves_Å": 3.7, "film's_largest_move_Å": 0.9, "lesser_sites_passed": 6}, {"top_eV": 1.31, "neighbours_at_the_top_Å": "O 2.34, O 2.35, O 2.46, O 2.49, O 2.62, O 2.65, Si 2.69", "next_site_eV": 1.37, "neighbours_there_Å": "O 2.15, O 2.30, O 2.35, O 2.37, Si 2.50, O 2.68", "guest_moves_Å": 1.5, "film's_largest_move_Å": 0.7}, {"top_eV": 1.7, "neighbours_at_the_top_Å": "O 2.24, O 2.25, O 2.43, O 2.45, O 2.67", "next_site_eV": 1.56, "neighbours_there_Å": "O 2.17, O 2.28, O 2.32, Si 2.46, O 2.63", "guest_moves_Å": 2.2, "film's_largest_move_Å": 0.5, "lesser_sites_passed": 3}], "film's_bonds_changed_at_the_end": {"made": {"Si–O": 1}}, "lasting_change_in_the_film_eV": 0.0}}, "cell 2": {"search": "155 pulls and 8 bands met 35 sites and 8 converged saddles, in 3,883 force calls, until nothing was left to try.", "barrier_eV": {"r²SCAN": 0.96, "r²SCAN+rVV10": 0.95, "PBEsol": 0.82, "HSE06": 0.92, "DD-PBE0": 0.92}, "r²SCAN": {"lowest_site": {"film's_bonds_changed": "none", "neighbours_Å": "O 2.27, O 2.36", "guest's_Bader_charge_e": 0.91, "cell's_moment_μB": 5.0, "guest's_Hirshfeld_moment_μB": 4.48, "highest_filled_level": {"over_the_film's_valence_edge_eV": 2.34, "share_on_the_guest": 0.77}, "lowest_empty_level": {"over_the_film's_valence_edge_eV": 4.99, "share_on_the_guest": 0.37}, "film's_strain_energy_eV": 0.43, "atoms_within_3.6_Å_of_the_guest_xyz": "O 1.54 -0.28 1.65; O -1.98 0.19 -1.27; O -0.38 2.79 0.38; O -2.26 -1.81 0.54; Si -3.03 -0.92 -0.56; O -0.97 1.58 2.73; Si -1.51 2.60 1.55; Si 1.11 -1.20 3.02; O 0.98 -2.04 -2.69; Si 3.22 -0.08 1.50; O -0.45 -1.52 3.21; O -0.34 -3.49 -0.80"}, "highest_top": {"distance_from_the_lowest_site_Å": 3.1, "film's_bonds_changed_since_then": "none", "neighbours_Å": "O 2.35, O 2.35, O 2.50, O 2.78", "guest's_Bader_charge_e": 0.91, "cell's_moment_μB": 5.0, "guest's_Hirshfeld_moment_μB": 4.36, "highest_filled_level": {"over_the_film's_valence_edge_eV": 2.93, "share_on_the_guest": 0.77}, "lowest_empty_level": {"over_the_film's_valence_edge_eV": 4.84, "share_on_the_guest": 0.3}, "film's_strain_energy_eV": 0.63, "atoms_within_3.6_Å_of_the_guest_xyz": "O 2.02 -1.02 -0.63; O -2.01 0.83 -0.91; O 0.03 -2.48 0.35; O 0.30 2.12 1.77; Si 1.69 -2.39 0.21; O -2.63 -0.47 1.31; Si -1.28 2.17 -1.59; O -0.09 1.59 -2.53; O -0.35 3.04 -0.62; Si -3.22 0.56 0.18; O 2.26 -2.15 1.72; O 2.29 0.56 -2.67; Si 0.03 3.46 0.85; Si 1.53 1.97 -2.59"}, "hops": [{"top_eV": 0.96, "neighbours_at_the_top_Å": "O 2.35, O 2.35, O 2.50, O 2.78", "next_site_eV": 0.4, "neighbours_there_Å": "O 2.26, O 2.41, O 2.68", "guest_moves_Å": 3.8, "film's_largest_move_Å": 0.3}, {"top_eV": 0.59, "neighbours_at_the_top_Å": "O 2.21, O 2.46, O 2.68", "next_site_eV": 0.22, "neighbours_there_Å": "O 2.19, O 2.24", "guest_moves_Å": 1.8, "film's_largest_move_Å": 0.2}, {"top_eV": 0.94, "neighbours_at_the_top_Å": "O 2.16, O 2.25, O 2.76", "next_site_eV": 0.19, "neighbours_there_Å": "O 2.27, O 2.35, O 2.79", "guest_moves_Å": 5.3, "film's_largest_move_Å": 0.2, "lesser_sites_passed": 2}, {"top_eV": 0.79, "top_is": "a site with next to no barrier beside it", "neighbours_at_the_top_Å": "O 2.14, O 2.23, O 2.69", "next_site_eV": 0.79, "neighbours_there_Å": "O 2.14, O 2.23, O 2.69", "guest_moves_Å": 2.2, "film's_largest_move_Å": 0.3}], "film's_bonds_changed_at_the_end": "none", "lasting_change_in_the_film_eV": 0.0}}}, "doubts": ["Some of these results are doubtful; see the notes after them."], "notes_on_the_results": {"doubts": ["At the highest top in cell 1, the state in r²SCAN, r²SCAN+rVV10 and DD-PBE0 has a moment of about 5 μB, but the structure was found with 3.", "At the highest top in cell 1, the program questions the state or energy in HSE06 (unconfirmed_state)."]}, "run_times": ["further relaxations at one charge, in r²SCAN at the searches' cutoff, in our DFT code, 2 runs (121 atoms): 2,570 to 5,236 s each on 16 vCPUs (Intel Xeon, Intel Xeon 6975P-C).", "a stretch of the search for hops, in r²SCAN at the searches' cutoff, in our DFT code, 3 runs (121 atoms): 789 to 1,227 s each on one H100.", "searches for saddles and their ends with a learned potential, and not DFT, 2 runs (121 atoms): 565 to 677 s each on one shared H100.", "saddles from proposed paths, in r²SCAN at the searches' cutoff, in our DFT code (121 atoms): 632 s on one H100.", "bands that could complete a lower chain, in r²SCAN at the searches' cutoff, in our DFT code (121 atoms): 244 s on one H100.", "single points in r²SCAN, with the search for lower states, in our DFT code, 6 runs (120 to 121 atoms): 127 to 1,747 s each on 8 vCPUs (AMD EPYC, AMD EPYC 9755, Intel Xeon).", "single points in r²SCAN, then r²SCAN+rVV10, then PBEsol, with the search for lower states, in our DFT code, 6 runs (121 atoms): 177 to 379 s each on 8 vCPUs (AMD EPYC, Intel Xeon).", "single points in HSE06, then DD-PBE0, with the search for lower states, in our DFT code, 6 runs (121 atoms): 31 to 47 s each on one H100.", "relaxations of the film with the guest taken out, in r²SCAN at the searches' cutoff, in our DFT code, 2 runs (120 atoms): 283 to 327 s each on 4 vCPUs (Intel Xeon)."]}